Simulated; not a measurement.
{"formula": "Ra2P2S6", "space_group": "P2_1/c", "property": "relaxed structure and formation energy", "method": {"name": "r²SCAN+rVV10", "program": "dft", "known_error": "On compounds with a large volume per atom in our tests, it missed measured formation enthalpies by 0.06 eV per atom and volumes by 1.7% on average."}, "notes": ["A learned potential took the relaxation's first steps, and DFT finished it. No distortion of lower symmetry was looked for, except any that an order of spins or orbitals brings, so the crystal may be unstable against one.", "The values with spin–orbit coupling rest on a further run, with no atom moved. All the others leave it out.", "The hull is built from a list of measured and predicted phases of these elements, in the same method. Most of those were relaxed by a learned potential and then loosely by DFT, which in a few left the potential's cell as it was.", "A label such as S1 counts that element's sites, in the structure's order.", "The formation energy is relative to bcc Ra, black P (measured enthalpies usually start from red P or else from white P, which lies higher) and orthorhombic S₈.", "Nearly all the compounds of Ra from which the hull is built are copies of like elements' compounds, so a missing competing phase is likelier than usual.", "Radium has no stable isotope, so this crystal is radioactive.", "The gap in r²SCAN+rVV10 is typically 20 to 30% too narrow, by our tests."], "caution": "Some of these results are doubtful; see the notes after them.", "structure": {"cell": {"a": 6.87, "b": 7.435, "c": 12.483, "beta": 124.52}, "sites": [["Ra", "4e", 0.2201, 0.0711, 0.2471], ["P", "4e", 0.4739, 0.6218, 0.442], ["S", "4e", 0.2792, 0.7098, 0.973], ["S", "4e", 0.2963, 0.541, 0.2543], ["S", "4e", 0.1992, 0.2804, 0.4858]], "relaxed_in": "r²SCAN+rVV10", "before_relaxation": {"source": "a guess, made by putting other elements into another crystal's structure, with its cell estimated from like compounds, by learned potentials and a fit to DFT's volumes", "space_group": "P2_1/c", "cell": {"a": 6.936, "b": 7.716, "c": 12.223, "beta": 124.2}, "sites": [["Ra", "4e", 0.2489, 0.0394, 0.2546], ["P", "4e", 0.4403, 0.6192, 0.4374], ["S", "4e", 0.2472, 0.7464, 0.9855], ["S", "4e", 0.2534, 0.5375, 0.2477], ["S", "4e", 0.2669, 0.2498, 0.5107]]}}, "values": {"formation_energy_eV_per_atom": -1.372, "energy_above_hull_meV_per_atom": 0, "cohesive_energy_eV_per_atom": 4.26, "band_gap_eV": 3.45, "gap_is_direct": false, "least_direct_gap_eV": 3.62, "density_g_per_cm3": 4.46, "volume_Å3_per_atom": 26.27, "magnetic_order": "none", "formation_energy_with_spin_orbit_eV_per_atom": -1.37, "band_gap_with_spin_orbit_eV": 3.45, "least_direct_gap_with_spin_orbit_eV": 3.61, "dimensions_of_bonding": 3, "is_polar": false, "nearest_neighbours_Å": {"P–S": 2.02, "Ra–S": 3.34}, "neighbours": {"Ra": "10 S (9 at 3.34 to 3.54 and 1 at 3.97 Å) [1 more S at 4.33 Å]", "P": "3 S at 2.02 Å and 1 P at 2.22 Å", "S1": "1 P at 2.02 Å and 3 Ra (1 at 3.34, 1 at 3.36 and 1 at 3.39 Å)", "S2": "1 P at 2.02 Å and 4 Ra (3 at 3.34 to 3.54 and 1 at 3.97 Å)", "S3": "1 P at 2.02 Å and 3 Ra (1 at 3.37, 1 at 3.44 and 1 at 3.45 Å)"}, "shortest_distances_of_other_pairs_Å": {"Ra–P": 3.91}, "lowest_mixture_of_other_formulas": [{"formula": "Ra3P2S8", "space_group": "P-3m1", "share_of_atoms": 0.867, "formation_energy_eV_per_atom": -1.481, "structure_is_by_analogy": true}, {"formula": "PS", "space_group": "P2_1/c", "share_of_atoms": 0.133, "formation_energy_eV_per_atom": -0.182, "structure_is_by_analogy": true}], "energy_above_that_mixture_meV_per_atom": -64}, "notes_on_the_results": {"notes": ["The crystal's relaxation moved far from the starting structure.", "Through its 10 S, Ra shares faces with 2 Ra, edges with 4 Ra and 4 P, and corners with 8 Ra and 2 P. Through its 3 S, P shares edges with 4 Ra, and corners with 2 Ra.", "The PS in the mixture lies 24 meV per atom below a measured form, which is in space group C2/c (COD 2106562).", "Another structure of this formula, one built by analogy with a form of BaPS₃, in space group P2_1/c too but with its atoms arranged differently, lies 7 meV per atom above the crystal.", "No moments survive from a start with parallel spins.", "The band gap is indirect, from Γ to a point near k = (0.08, 0.39, 0.31). The least direct gap lies at a point near k = (0.01, 0.33, 0.27). Here k is in the reciprocal axes of the conventional cell."]}, "run_times": {"relaxation_and_ground_state": ["The learned potential PET-MAD, first guess at the structure, which DFT may not use (20 atoms): 11 s on 4 vCPUs (AMD EPYC).", "r²SCAN+rVV10 single point, 2 runs (20 atoms): 33 s (72 k-points) and 53 s (24 k-points, spin-polarised) on 16 vCPUs (Intel Xeon).", "r²SCAN+rVV10 single point (20 atoms, 12 k-points): 48 s on 4 vCPUs (Intel Xeon).", "r²SCAN+rVV10 relaxation (20 atoms, 24 k-points, 17 steps): 4.1 min on 16 vCPUs (Intel Xeon).", "r²SCAN+rVV10 single point with band energies, 3 runs (20 atoms, 24 k-points): from 23 s (bands at 54 k-points) to 44 s (bands at 56 k-points) on 16 vCPUs, summing to 1.7 min.", "r²SCAN+rVV10+SOC single point with band energies (20 atoms, 12 k-points, bands at 13 k-points): 4.4 min on 16 vCPUs (Intel Xeon).", "Together these used 3.2 vCPU-hours."]}}